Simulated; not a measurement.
{"formula": "Pb4SnPoS4", "space_group": "R3m", "property": "refractive index and optical absorption", "method": {"name": "r²SCAN+rVV10 by independent particles, moved to HSE06's gap, without excitons, local fields, phonons or spin–orbit coupling", "program": "dft", "known_error": "In our test on PbTe, whose gap spin–orbit coupling nearly closes, this method falsely made it a solar cell of 28% efficiency."}, "notes": ["If p, d or f levels of Pb and Po form a band edge, spin–orbit coupling mixes them, which can brighten a weak or forbidden transition, though not one that parity forbids, and can shrink the spread between polarisations.", "The onsets share the error of HSE06's gap. In our tests on 56 compounds of Tl, Pb or Bi, HSE06 without spin–orbit coupling missed the measured gap by 0.5 eV on average, and was usually too wide.", "Coordinates of k are in the reciprocal axes of the conventional cell.", "The remaining notes are on the crystal's structure and ground state.", "Nearly all the compounds of Po from which the hull is built are copies of like elements' compounds, so a missing competing phase is likelier than usual.", "Without spin–orbit coupling, the gap in r²SCAN+rVV10 of a compound of Pb, Bi or Po can be far wider than the real one, as it is in PbTe and Bi₂Te₃.", "With spin–orbit coupling a gap in r²SCAN+rVV10 is usually too narrow, so it needn't be nearer the real one than the gap without."], "caution": "Some of these results are doubtful; see the notes after them.", "structure": {"cell": {"a": 4.279, "c": 52.235}, "sites": [["Pb", "3a", 0, 0, 0], ["Pb", "3a", 0, 0, 0.1921], ["Pb", "3a", 0, 0, 0.3972], ["Pb", "3a", 0, 0, 0.7947], ["Sn", "3a", 0, 0, 0.5871], ["Po", "3a", 0, 0, 0.2921], ["S", "3a", 0, 0, 0.0956], ["S", "3a", 0, 0, 0.4932], ["S", "3a", 0, 0, 0.698], ["S", "3a", 0, 0, 0.8907]], "relaxed_in": "r²SCAN+rVV10", "starting_structure": "a guess, made by putting other elements into another crystal's structure, with its cell estimated from like compounds, by learned potentials and a fit to DFT's volumes"}, "values": {"refractive_index_at_long_wavelengths": 4.42, "electronic_permittivity": 19.6, "refractive_index_at_589_nm": 5.38, "refractive_index_at_589_nm_by_polarisation": {"across c": 5.47, "along c": 5.21}, "birefringence_at_long_wavelengths": 0.051, "birefringence_at_589_nm": 0.259, "abbe_number": null, "onset_of_direct_absorption_at_1_per_μm_eV": 0.67, "onset_above_band_gap_eV": 0.12, "onset_of_direct_absorption_at_10_per_μm_eV": 1.42, "direct_absorption_at_589_nm_per_μm": 40, "efficiency_of_an_ideal_solar_cell_0.5_μm_thick_by_direct_absorption_percent": 15.3}, "ground_state": {"method": "r²SCAN+rVV10", "program": "dft", "energy_above_hull_meV_per_atom": 37, "magnetic_order": "none"}, "notes_on_the_results": {"notes": ["Spin–orbit coupling takes much of HSE06's gap, so this spectrum, which lacks it, may be far from the real one.", "Every transition is moved up by 0.17 eV, which makes the least direct gap 0.54 eV, as in HSE06. That is also its band gap.", "The transition across r²SCAN+rVV10's least direct gap, at the zone-boundary point k = (0.5, 0, 0.5), is weak: its Kane energy 2|p|²/m is 0.96 eV, as a mean over polarisations (1.1 across c and 0.65 along c). The first transition at that point whose mean Kane energy is 1 eV or more lies 1.39 eV higher.", "Some polarisation reaches 1 per μm at 0.62 eV, and at 0.72 eV all of them do, a spread of 0.11 eV. By axis, it is first reached at 0.72 eV across c and 0.62 eV along c.", "Up to 8 eV, the mean ε₂, smoothed by 0.1 eV, has peaks of 34 at 2.8 eV and 3.7 at 7.6 eV.", "Light of 589 nm lies above the direct gap, so the index there is the real part of a complex one, which we haven't tested and which can change fast with the wavelength. The mean index doesn't rise from 656 nm to 486, where it is 5.26 and 5.26, so it has no Abbe number.", "Sunlight (AM1.5G) offers 65.3 mA/cm² above the band gap of 0.54 eV, of which a film 500 nm thick on a mirror, with no reflection at its front, absorbs 60.0. With only the radiative loss of a perfect absorber with that gap, a film's efficiency would be 15.3%.", "Spin–orbit coupling, which is left out, leaves little or no band gap, and may move the onsets too. A solar cell's efficiency could be far from this one."]}, "run_times": {"this_property": ["HSE06 single point with band energies (10 atoms, 64 k-points, bands at 4 k-points): 95 s on 16 vCPUs (Intel Xeon).", "r²SCAN+rVV10 single point with independent-particle optics, 2 runs (10 atoms, 128 k-points): 62 s (1 k-point for the optics, 14 empty bands) and 14 min (50 empty bands, k·p interpolation between the k-points) on 4 vCPUs (Intel Xeon).", "Together these used 86 vCPU-minutes."]}}